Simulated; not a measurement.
{"formula": "Sc3HfZr2N6", "space_group": "C2/m", "property": "Bader charges", "method": {"name": "r²SCAN, with Bader's analysis of the density", "program": "our DFT code", "known_error": "In our tests on over 100 crystals, our DFT code's and VASP's mean charges of an element differed by 0.01 e in the median, and by about 0.3 e at most, in perchlorates, where our DFT code's match a calculation with all the electrons."}, "notes": ["A Bader charge is not an oxidation state: in a salt it's usually smaller, and in an alloy it also counts how the atoms share the space.", "Our own script averages the atoms' charges, and gives any maximum of the density on a bond between two like atoms of a non-metal or metalloid to those atoms.", "Electrons between the atoms, as in an electride, count as an atom's unless the density has a maximum there.", "The values leave out spin–orbit coupling."], "values": {"mean_charges_e": {"Sc": 1.79, "Hf": 2.18, "Zr": 2.07, "N": -1.95}, "mean_basin_volumes_Å3": {"Sc": 8.9, "Hf": 10.8, "Zr": 11.2, "N": 13.3}}, "structure": {"cell": {"a": 5.551, "b": 9.612, "c": 5.549, "beta": 109.51}, "sites": [["Sc", "2a", 0, 0, 0], ["Sc", "4g", 0, 0.3333, 0], ["Hf", "2d", 0, 0.5, 0.5], ["Zr", "4h", 0, 0.1664, 0.5], ["N", "4i", 0.2535, 0, 0.7482], ["N", "8j", 0.2475, 0.3354, 0.7486]], "relaxed_in": "r²SCAN", "starting_structure": "a calculated one from the Alexandria database"}, "ground_state": {"method": "r²SCAN", "program": "our DFT code", "energy_above_hull_meV_per_atom": 9, "magnetic_order": "none"}, "run_times": {"this_property": ["Our DFT code, r²SCAN single point with Bader charges (12 atoms, 600 k-points): 15 s on 16 vCPUs (AMD EPYC)."]}}